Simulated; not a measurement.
{"formula": "NaInSnF6", "space_group": "P4_2nm", "property": "relaxed structure and formation energy", "method": {"name": "r²SCAN", "program": "dft", "known_error": "On oxides and halides in our tests, it missed measured formation enthalpies by 0.07 eV per atom and volumes by 1% on average. Its competing phases and elements may have used any of our builds. Put on one zero, their energies agreed within 0.13 meV per atom in nine of ten, but about one magnetic run in fifty ended in another state."}, "notes": ["A learned potential took the relaxation's first steps, and DFT finished it. No distortion of lower symmetry was looked for, except any that an order of spins or orbitals brings, so the crystal may be unstable against one.", "The values with spin–orbit coupling rest on a further run, with no atom moved. All the others leave it out.", "The hull is built from a list of measured and predicted phases of these elements, in the same method. Most of those were relaxed by a learned potential and then loosely by DFT, which in a few left the potential's cell as it was.", "A label such as F1 counts that element's sites, in the structure's order.", "Our list of phases has no other structure of this formula, so none was compared.", "The gap of a halide in r²SCAN is typically 25 to 35% too narrow, by our tests."], "structure": {"cell": {"a": 5.143, "c": 10.865}, "sites": [["Na", "2a", 0, 0, 0], ["In", "2a", 0, 0, 0.3331], ["Sn", "2a", 0, 0, 0.6734], ["F", "4c", 0.1823, 0.1823, 0.1844], ["F", "4c", 0.1986, 0.1986, 0.4665], ["F", "4c", 0.2053, 0.2053, 0.8265]], "relaxed_in": "r²SCAN", "before_relaxation": {"source": "a calculated one from the Alexandria database", "space_group": "P4_2nm", "cell": {"a": 5.266, "c": 10.795}, "sites": [["Na", "2a", 0, 0, 0], ["In", "2a", 0, 0, 0.3344], ["Sn", "2a", 0, 0, 0.6702], ["F", "4c", 0.183, 0.183, 0.1836], ["F", "4c", 0.19, 0.19, 0.4794], ["F", "4c", 0.2127, 0.2127, 0.8328]]}}, "values": {"formation_energy_eV_per_atom": -2.686, "energy_above_hull_meV_per_atom": 52, "cohesive_energy_eV_per_atom": 4.02, "band_gap_eV": 3.98, "gap_is_direct": false, "least_direct_gap_eV": 4.02, "density_g_per_cm3": 4.28, "volume_Å3_per_atom": 15.96, "magnetic_order": "none", "formation_energy_with_spin_orbit_eV_per_atom": -2.681, "band_gap_with_spin_orbit_eV": 3.96, "least_direct_gap_with_spin_orbit_eV": 4.0, "dimensions_of_bonding": 3, "is_polar": true, "nearest_neighbours_Å": {"In–F": 2.05, "Na–F": 2.22, "Sn–F": 2.24}, "neighbours": {"Na": "6 F (2 at 2.22, 2 at 2.40 and 2 at 2.41 Å) [NaF₆ octahedron, angles 67 to 108°]", "In": "6 F (2 at 2.05, 2 at 2.09 and 2 at 2.14 Å) [InF₆ octahedron, angles 79 to 96°]", "Sn": "6 F (2 at 2.24, 2 at 2.31 and 2 at 2.67 Å)", "F1": "1 In at 2.09 Å, 1 Sn at 2.31 Å and 1 Na at 2.40 Å", "F2": "1 In at 2.05 Å, 1 Na at 2.22 Å and 1 Sn at 2.67 Å", "F3": "1 In at 2.14 Å, 1 Sn at 2.24 Å and 1 Na at 2.41 Å"}, "shortest_distances_of_other_pairs_Å": {"Na–Sn": 3.55, "Na–In": 3.62, "In–Sn": 3.7}, "lowest_mixture_of_other_formulas": [{"formula": "NaSn2F5", "space_group": "P4_2/nbc", "share_of_atoms": 0.444, "formation_energy_eV_per_atom": -2.584, "structure_is_from": "the Materials Project"}, {"formula": "NaInF4", "space_group": "P2_1", "share_of_atoms": 0.333, "formation_energy_eV_per_atom": -2.9, "structure_is_from": "our own calculations"}, {"formula": "InF3", "space_group": "R-3c", "share_of_atoms": 0.222, "formation_energy_eV_per_atom": -2.804, "structure_is_from": "the Materials Project"}], "energy_above_that_mixture_meV_per_atom": 52}, "notes_on_the_results": {"notes": ["Through its 6 F, Na shares edges with 1 In and 1 Sn, and corners with 4 In and 4 Sn. Through its 6 F, In shares edges with 1 Na and 1 Sn, and corners with 4 Na and 4 Sn. Through its 6 F, Sn shares edges with 1 Na and 1 In, and corners with 4 Na and 4 In.", "The formation energy is relative to bcc Na, tetragonal In, grey Sn and F₂ molecules.", "No moments survive from a start with parallel spins.", "The band gap is indirect, from a point near k = (0.31, 0.29, 0.08) to R. The least direct gap lies at R. Here k is in the reciprocal axes of the conventional cell."]}, "run_times": {"relaxation_and_ground_state": ["The learned potential PET-MAD, first guess at the structure, which DFT may not use (18 atoms): 16 s on 4 vCPUs (AMD EPYC).", "r²SCAN single point, 3 runs (18 atoms): from 12 s (32 k-points) to 38 s (75 k-points, spin-polarised) on 4 vCPUs (Intel Xeon), summing to 87 s.", "r²SCAN relaxation (18 atoms, 75 k-points, 7 steps): 18 s on 16 vCPUs (Intel Xeon).", "r²SCAN single point with band energies (18 atoms, 75 k-points, bands at 43 k-points): 9 s on 16 vCPUs (Intel Xeon).", "r²SCAN single point with band energies, 2 runs (18 atoms, 75 k-points): 30 s (bands at 29 k-points) and 32 s (bands at 22 k-points) on 4 vCPUs (Intel Xeon).", "r²SCAN+SOC single point with band energies (18 atoms, 32 k-points, bands at 12 k-points): 34 s on 16 vCPUs (Intel Xeon).", "Together these used 27 vCPU-minutes."]}}